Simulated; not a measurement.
{"film": "amorphous In–Ga–Zn oxide (In:Ga:Zn = 5:1:6)", "defect": "one H in an oxygen vacancy", "method": "Plane-wave PAW DFT in VASP 6.6.1, with the potentials In_d, Ga_d_GW, Zn, O and H, at 450 eV, in a periodic amorphous cell of about 72 metal atoms, made self-consistent at the one k-point (¼, ¼, ¼). Each run begins with a rough one in PBEsol, which in a charged cell gives a BRMIX warning, as it starts from neutral atoms. Every run is a single point at a structure that r²SCAN relaxed in our DFT code, in a cell that a learned potential had quenched. A defect's structure is a minimum from a search about one site. It needn't be the lowest there, nor its charge the stable one. The cell has one defect for about 100 O, and a uniform background cancels any charge. Its O are matched to the perfect film's by the least movement, which also names any vacant site, and a distance from the defect is from the nearest of that site and its H. r²SCAN and LAK are meta-GGAs, and HSE06 is a screened hybrid. A shift is a core electron's binding energy, as XPS sees it, less its element's mean in the perfect cell. An initial-state shift has no hole, and is that of the depth of r²SCAN's 1s level, for the metals too. A shift with the hole comes from the cost in total energy of taking an electron from one atom's O 1s, In 3d, Ga 2p or Zn 2p shell and out of the cell, while the valence electrons relax, without spin, and the atoms and the other core electrons are held. That cost less the 1s level's depth is set against its mean over eight O, or two atoms of that metal, drawn at random from the perfect cell, and the difference is added to the initial-state shift. A defect's cell is aligned with the perfect one on the levels of the half of the atoms that lie furthest from the defect. The atoms described are any hydroxyl's O, the nearest metal to any H on metal and, where electrons are trapped, the nearby metal or pair of metals whose spheres gain most s electrons in r²SCAN. Beside an H, those must also match the metals that hold the electrons in our DFT code. If that leaves no O or no metal, the most changed one is added, which is that within 4 Å whose 1s level the defect moves most, up or down. In, Ga and Zn count as bonded to O within 2.65, 2.35 and 2.5 Å, and to H within 2.45, 2.2 and 2.25, and H to O within 1.3.", "film's_making": "The film is modelled by 7 cubic, periodic and stoichiometric cells of 162 atoms, with no surface and no hydrogen of their own. A learned potential cooled each from a melt, at 10 K/ps from 1,900 to 700 K, at no pressure. 1 more of this film's cells was dropped for beginning to crystallise. r²SCAN relaxed the cells to zero pressure, though a cube keeps a shear stress of about 1 GPa, and aged them: it put a vacancy (neutral, and +2) or a proton at each O, or a hydride beside each metal atom, relaxed, undid that and relaxed again, and kept any form that was over 0.04 eV lower with no O–O or metal–metal bond. A wider search can still find lower ones. A sputtered or ALD film isn't made so, and its structure may differ.", "known_errors": "An initial-state shift can have the wrong sign beside a defect: in our first 450 or so defects, r²SCAN's hole added 0.4 to 1.0 eV at a hydroxyl, and took 0.3 to 1.0 eV from a metal with trapped electrons, 0.2 ± 0.1 from a hydride's metal and 0.1 ± 0.2 from an O beside a vacancy. Beside a charged defect that was alone, with no free carriers, the shifts would be roughly 0.2 eV higher for each positive charge and lower for each negative one, which can be 100% of them, and that isn't added. The few drawn atoms leave the zero of the shifts with a hole unsure by about 0.04 eV, or 8% of a shift of 0.5 eV. In five defects' cells, a cutoff of 600 eV or four k-points moved r²SCAN's shifts by at most 0.01 eV, or 2% of their mean size. Between gases, such shifts were within about 5% of those of PySCF with all electrons, though each metal had only two or three gases. No larger cell was tried, and no second code has repeated a film.", "lab_check": "Against hydroxyls' measured O 1s shifts in eight crystalline hydroxides and oxyhydroxides, r²SCAN's were 14% (0.16 eV) off on average, mostly too small, which passes our bar of 25%. LAK's and HSE06's were 12% off. In amorphous InGaZnO₄, ZnGa₂O₄ and ZnAl₂O₄, seven separations of O 1s from a metal's line, less the same in that metal's own oxide, were 92% (0.23 eV) off in r²SCAN, which misses that bar, though the sources themselves scatter by 0.1 to 0.3 eV. The shifts of metal–metal bonds in GaSe and InSe had the right sign and were 33% too small, but are too few for a test. No shift at a vacancy or a hydride was checked.", "series": "XPS shifts: single H atoms in oxygen vacancies in amorphous In–Ga–Zn oxide (In:Ga:Zn = 5:1:6)", "cell": {"name": "cell 2, site 133", "atoms_with_no_defect": "In30 Ga6 Zn36 O90", "side_Å": 12.76, "film's_density_g/cm³": 6.14}, "charge": "−1", "hydrogen_is": "H on metal", "metals_about_the_vacant_site_in_the_perfect_film": "In2Zn2", "atoms_within_4_Å_of_the_defect_or_described_below,_by_their_numbers_in_this_cell,_xyz_in_Å": "the vacant site: 0.07 0.38 -0.16; H 161: 0.00 0.00 0.00; Zn 40: 1.31 -1.10 -0.04; In 11: -0.16 0.55 1.92; In 5: -1.98 0.03 -0.47; Zn 51: 1.44 2.42 -0.47; O 97: -1.71 1.71 1.17; O 125: 1.40 1.96 1.44; O 106: -1.01 -1.53 1.98; O 114: 1.56 -1.20 -1.95; O 100: -1.63 -1.88 -1.24; O 157: 2.70 -0.71 1.24; Zn 53: -0.20 -1.57 -2.63; In 7: 2.29 0.89 -2.34; O 142: 1.24 -2.84 0.69; O 91: -2.41 1.34 -1.99; O 77: 0.23 3.66 -1.47; O 108: -3.58 -0.42 0.75; Zn 37: 3.07 0.96 2.06; O 94: -0.42 -0.13 -3.88; In 9: -0.65 -3.62 0.94; Zn 61: -1.49 3.16 -2.24; O 130: 0.21 0.21 3.91", "about_this_form": ["A wider search in r²SCAN has since found a lower form at this site and charge.", "In r²SCAN this form's highest filled level lies over the conduction edge or within 0.3 eV of it, so in a larger cell the band may take its electrons.", "Its H is bonded as at charge +1, and metals nearby trap the two further electrons. Except in Ga-rich films with no In, such forms nearly always lie over their site's form at +1 in HSE06, even with the Fermi level at the conduction edge."], "atoms": [{"line": "O 1s of atom 94", "is": "the most changed O within 4 Å", "neighbours_(and_how_many_O_each_metal_has)": "Zn at 1.88 Å (4 O), Zn at 1.92 Å (4 O), In at 2.11 Å (6 O)", "from_the_defect_Å": 3.79, "in_the_perfect_film": "Zn at 1.97 Å (4 O), Zn at 2.02 Å (4 O), In at 2.18 Å (5 O), In at 2.33 Å (6 O)", "moved_from_there_Å": 0.44, "initial-state_shift_in_r²SCAN_eV": -0.36, "of_which_the_change_from_the_perfect_film_eV": -1.02, "shift_with_the_hole_eV": {"r²SCAN": -0.38, "LAK": -0.41, "HSE06": -0.43}}, {"line": "Zn 2p of atom 40", "is": "the nearest metal to an H on metal", "neighbours": "O at 1.90, 1.93 and 1.93 Å; H at 1.71 Å; nearest metal In at 2.95 Å", "from_the_defect_Å": 1.71, "in_the_perfect_film": "O at 1.91, 1.92, 1.94 and 1.97 Å; nearest metal Zn at 2.93 Å", "moved_from_there_Å": 0.08, "initial-state_shift_in_r²SCAN_eV": 0.87, "of_which_the_change_from_the_perfect_film_eV": 0.87, "shift_with_the_hole_eV": {"r²SCAN": 0.35, "LAK": 0.28, "HSE06": 0.29}}, {"line": "In 3d of atom 7", "is": "a metal with a share of the trapped electrons", "neighbours": "O at 2.18, 2.25 and 2.27 Å; nearest metal Zn at 2.56 Å", "from_the_defect_Å": 3.16, "in_the_perfect_film": "O at 2.08, 2.15, 2.15, 2.18 and 2.22 Å; nearest metal Ga at 3.02 Å", "moved_from_there_Å": 0.76, "s_electrons_gained_in_r²SCAN": 0.26, "initial-state_shift_in_r²SCAN_eV": 0.25, "of_which_the_change_from_the_perfect_film_eV": -0.27, "shift_with_the_hole_eV": {"r²SCAN": -0.39, "LAK": -0.4, "HSE06": -0.46}}, {"line": "Zn 2p of atom 51", "is": "a metal with a share of the trapped electrons", "neighbours": "O at 1.97, 1.97 and 2.00 Å; nearest metal In at 2.56 Å", "from_the_defect_Å": 2.48, "in_the_perfect_film": "O at 1.94, 1.96, 1.97 and 2.02 Å; nearest metal Ga at 2.89 Å", "moved_from_there_Å": 0.71, "s_electrons_gained_in_r²SCAN": 0.05, "initial-state_shift_in_r²SCAN_eV": 0.67, "of_which_the_change_from_the_perfect_film_eV": 0.6, "shift_with_the_hole_eV": {"r²SCAN": 0.0, "LAK": -0.08, "HSE06": -0.07}}], "other_atoms_within_4_Å": {"columns": "the atom (and its neighbours), its distance from the defect in Å, its initial-state shift in r²SCAN, and the change in that from the perfect film, in eV", "rows": ["In 11 (4 O and 1 H, was 5 O) 2.00 0.90 0.58", "In 5 (4 O and 1 H, was 4 O) 2.03 0.62 0.39", "O 97 (In4, was In3) 2.58 0.24 0.47", "O 125 (InGaZn2) 2.61 0.88 0.49", "O 106 (In3Zn) 2.70 0.28 0.04", "O 114 (In2Zn2) 2.77 0.28 -0.41", "O 100 (InZn2) 2.78 0.20 -0.04", "O 157 (Zn4) 3.05 0.14 0.15", "Zn 53 (4 O) 3.07 -0.18 -0.55", "O 142 (In2Zn2) 3.18 -0.25 0.01", "O 91 (In3Zn) 3.23 0.42 0.05", "O 77 (InGaZn2) 3.54 0.13 -0.01", "O 108 (In2Zn2) 3.68 0.11 -0.04", "Zn 37 (4 O) 3.78 -0.28 0.39", "In 9 (5 O) 3.80 0.47 0.06", "Zn 61 (4 O) 3.81 0.38 0.08", "O 130 (In4) 3.92 0.62 0.20"]}, "initial-state_shifts_in_r²SCAN_of_the_cell's_89_O": {"mean_change_from_the_perfect_film_of_the_12_within_4_Å_eV": -0.01, "greatest_eV": {"here": 0.88, "at_the_same_sites_in_the_perfect_film": 0.75}, "number_over_+0.8_eV": {"here": 1, "at_the_same_sites_in_the_perfect_film": 0}}, "rough_addition_to_the_shifts_beside_the_defect_if_it_were_alone,_with_no_background_or_free_carriers,_as_a_point_charge_in_the_film's_calculated_static_permittivity_eV": -0.19, "mean_seconds_for_one_hole_on_16_vCPUs,_with_the_last_two_starting_from_r²SCAN's_orbitals": {"the start in PBEsol": 286, "r²SCAN": 436, "LAK": 535, "HSE06": 2524}, "run_times": ["r²SCAN ground state, with core levels and field gradients, in VASP, 2 runs (162 atoms): 483 to 599 s each on 16 vCPUs (AMD EPYC, Intel Xeon).", "single points with a core hole in r²SCAN, then LAK, then HSE06, in VASP, 4 runs (162 atoms): 3,285 to 4,379 s each on 16 vCPUs (AMD EPYC, Intel Xeon).", "LAK ground state, with core levels and field gradients, in VASP (162 atoms): 682 s on 16 vCPUs (Intel Xeon).", "HSE06 ground state, with core levels and field gradients, in VASP (162 atoms): 3,456 s on 16 vCPUs (AMD EPYC)."]}